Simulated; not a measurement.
{"formula": "Cu3AsSeS3", "space_group": "Cm", "property": "orbital make-up of the electronic states", "method": {"name": "r²SCAN, with Löwdin's projections of the states", "program": "our DFT code", "known_error": "In our tests on 61 crystals, our DFT code and VASP agreed within 0.05 eV on a centre and 1 point on a share nine times in ten, but another choice of orbitals often changes a share by 10 to 60% of itself, and typically moves a centre by 0.1 eV, or by 0.3 for an early metal's d and 0.7 for a metal's p."}, "notes": ["Our DFT code projects the states on free atoms' orbitals, made orthogonal by Löwdin's method, and our own script averages over energy, so counts and shares are approximate.", "A shell's centre is the mean energy of the middle 80% of its filled states, over all its element's atoms, and its marks are the means around their 10% and 90% points. Its count includes its share of the bonds, so a formally empty shell has one too.", "Energies are from the Fermi level, and states are counted down to −12 eV, or −17 for As 4s, As 4p, Se 4p and S 3p. A shell may have gaps between its marks, so its centre is a mean and needn't be a level. Weight in a distant band can pull a mark far out, and the centre too.", "Densities of states are of both spins, and are converged to about 5%, except beside narrow peaks and in dips. Those at the Fermi level are averaged over about 0.1 eV, so beside a steep edge they take in its tail.", "The rest of the states lies in shells that aren't named, such as most elements' outer s, or in no orbital, as between the atoms. Most metals' empty p shells aren't projected on, so their neighbours' counts and shares take in part of that weight.", "These states are calculated without spin–orbit coupling, which would split Se 4p.", "The remaining notes are on the crystal's structure and ground state.", "r²SCAN puts Cu's and Ag's filled d levels too high, so such a compound's gap is typically 0.6 to 1.1 eV too narrow, and can close."], "values": {"filled_shells": {"Cu 3d": {"electrons_per_atom": 9.7, "centre_eV": -2.4, "lower_mark_eV": -4.3, "upper_mark_eV": -1.1}, "As 4s": {"electrons_per_atom": 1.6, "centre_eV": -13.02, "lower_mark_eV": -16.3, "upper_mark_eV": -6.3}, "As 4p": {"electrons_per_atom": 2.8, "centre_eV": null, "lower_mark_eV": null, "upper_mark_eV": -2.3}, "Se 4p": {"electrons_per_atom": 4.6, "centre_eV": -3.86, "lower_mark_eV": -6.5, "upper_mark_eV": -0.8}, "S 3p": {"electrons_per_atom": 4.7, "centre_eV": -4.52, "lower_mark_eV": -6.9, "upper_mark_eV": -1.0}}, "states_at_the_fermi_level_per_eV_per_atom": 0.087, "mean_states_per_eV_per_atom_in_ranges_from_the_fermi_level": {"−1.5 to 0 eV": 0.71, "−0.3 to 0 eV": 0.2, "0 to 0.3 eV": 0.083, "0 to 1.5 eV": 0.17}, "shares_at_the_fermi_level_percent": {"S 3p": 38, "Cu 3d": 36, "Se 4p": 15, "As 4s": 5, "As 4p": 1, "the rest": 5}, "states_at_the_fermi_level_per_eV_per_atom_of_its_element": {"Cu 3d": 0.082, "As 4s": 0.036, "As 4p": 0.006, "Se 4p": 0.1, "S 3p": 0.089}}, "structure": {"cell": {"a": 7.575, "b": 7.509, "c": 6.509, "beta": 125.25}, "sites": [["Cu", "2a", 0, 0, 0], ["Cu", "4b", 0.0046, 0.2646, 0.5262], ["As", "2a", 0.4894, 0, 0.0105], ["Se", "2a", 0.8767, 0, 0.2711], ["S", "2a", 0.3696, 0, 0.26], ["S", "4b", 0.3698, 0.2468, 0.7586]], "relaxed_in": "r²SCAN", "starting_structure": "a calculated one from the Open Quantum Materials Database"}, "ground_state": {"method": "r²SCAN", "program": "our DFT code", "energy_above_hull_meV_per_atom": 33, "magnetic_order": "none"}, "notes_on_the_results": {"notes": ["Part of As 4p lies far down, among the s bands, which pull its lower mark down to −14.3 eV, and can pull its centre too, which comes out at −6.88 eV, so neither is given as a value.", "Within 1.5 eV of the Fermi level the density of states, per eV and atom and averaged over about 0.1 eV, is highest (1.18) at −1.35 eV. It stays above half of that from −2.83 to −0.38 eV. Unaveraged, it is under 0.002, as in a gap or a very light band, from about +0.99 to +1.44 eV."]}, "run_times": {"this_property": ["Our DFT code, r²SCAN single point with density of states (8 atoms, 8×8×8 k-mesh, 14×14×14 k-mesh for the density of states): 68 s on 16 vCPUs (AMD EPYC)."]}}